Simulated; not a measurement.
{"formula": "MgNi6Si6", "space_group": "P6/mmm", "property": "surface energy and work function", "of": {"face": "(1 0 -1 1)", "terminations": ["Mg, with Si at 0.61 Å beneath it as cut", "Si, with 3 Ni at 0.31 Å beneath it as cut"]}, "method": {"name": "r²SCAN on a slab", "program": "dft", "known_error": "In our r²SCAN tests, work functions were 0.2 eV too low on average and up to 0.7 (37 faces of 16 crystals), and five elements' mean surface energies within 21% of measurement; compounds' are untested."}, "notes": ["The slab has no spin, so any moment that Ni would take up at the face is left out.", "The surface stress is rough: in our test on one face of a metal, it went from 0.8 to 1.9 N/m with the mesh and the thickness.", "The cut breaks 23.7 Ni–Si (2.36 to 2.53 Å), 14.2 Mg–Ni (3.08 Å), 9.5 Mg–Si (2.63 to 2.80 Å) and 9.5 Ni–Ni (2.43 Å) bonds per nm², for the two new faces together.", "The slab's two sides differ, so its energy and stress are their means, and any pair of numbers is in the order of the terminations.", "The slab is bare and stoichiometric. A learned potential (PET-OMat) chose its cut and starting positions, from which r²SCAN relaxed it, with its middle held. A reconstruction may have been missed, and no other thickness was tried."], "values": {"mean_surface_energy_J_per_m2": 1.44, "work_function_eV": [3.92, 5.14], "mean_tensile_surface_stress_averaged_over_directions_N_per_m": 2.8, "outer_atoms_move_out_from_slab_middle_A": [{"Mg": 0.06}, {"Si": -0.07}]}, "structure": {"cell": {"a": 4.856, "c": 7.593}, "sites": [["Mg", "1a", 0, 0, 0], ["Ni", "6i", 0.5, 0, 0.2505], ["Si", "2c", "1/3", "2/3", 0], ["Si", "2d", "1/3", "2/3", 0.5], ["Si", "2e", 0, 0, 0.3462]], "relaxed_in": "r²SCAN", "starting_structure": "a calculated one from the Materials Project", "slab": {"atoms": 39, "thickness_A": 11.0, "surface_cell": {"a": 4.86, "b": 9.01, "gamma": 74.4}}}, "ground_state": {"method": "r²SCAN", "program": "dft", "energy_above_hull_meV_per_atom": 65, "magnetic_order": "none"}, "notes_on_the_results": {"notes": ["Another cut of this face gives 1.42 J/m²."]}, "run_times": {"this_property": ["The learned potential PET-OMat, first guess at the structure, which DFT may not use (13 atoms): 7 s on 4 vCPUs (AMD EPYC).", "The learned potential PET-OMat, screening and relaxations of candidate slabs, 4 runs (at most 112 atoms): from 76 s (1 face) to 5.3 min (12 faces) on 16 vCPUs (AMD EPYC), summing to 11 min.", "r²SCAN relaxation in a fixed cell, 4 runs (cell with vacuum): from 19 s (26 atoms, 64 k-points, 5 steps) to 2.1 min (78 atoms, 16 k-points, 5 steps) on 16 vCPUs (AMD EPYC), summing to 4.3 min.", "r²SCAN single point, 8 runs: from 8 s (13 atoms, 1,296 k-points) to 2.0 min (78 atoms, 36 k-points, cell with vacuum) on 16 vCPUs (AMD EPYC), summing to 6.3 min.", "Together these used 5.9 vCPU-hours.", "These runs were for 4 cuts of its faces together."]}}